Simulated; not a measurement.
{"formula": "Nb6WFe", "space_group": "I4/mmm", "property": "Bader charges", "method": {"name": "r²SCAN, with Bader's analysis of the density", "program": "our DFT code", "known_error": "In our tests on over 100 crystals, our DFT code's and VASP's mean charges of an element differed by 0.01 e in the median, and by about 0.3 e at most, in perchlorates, where our DFT code's match a calculation with all the electrons."}, "notes": ["Sites are numbered by element in the order of the structure's list, and are given only where an element's atoms differ by 0.05 e or more.", "A Bader charge is not an oxidation state: in a salt it's usually smaller, and in an alloy it also counts how the atoms share the space.", "Our own script averages the atoms' charges, and gives any maximum of the density on a bond between two like atoms of a non-metal or metalloid to those atoms.", "Electrons between the atoms, as in an electride, count as an atom's unless the density has a maximum there.", "The values leave out spin–orbit coupling.", "The remaining notes are on the crystal's structure and ground state.", "r²SCAN puts the magnetic metals Cr, Fe and Co too low in energy beside many of their compounds, so one that has been made can seem unstable, most of all where that element is among its competing phases.", "r²SCAN can give a metal moments that are too large, or that the real one lacks, and can choose the wrong order."], "values": {"mean_charges_e": {"Nb": 0.24, "W": -0.93, "Fe": -0.53}, "charges_of_unlike_sites_e": {"Nb1": 0.02, "Nb2": 0.36}, "mean_basin_volumes_Å3": {"Nb": 16.7, "W": 20.4, "Fe": 15.1}}, "structure": {"cell": {"a": 4.555, "c": 13.08}, "sites": [["Nb", "4e", 0, 0, 0.2481], ["Nb", "8g", 0, 0.5, 0.1201], ["W", "2a", 0, 0, 0], ["Fe", "2b", 0, 0, 0.5]], "relaxed_in": "r²SCAN", "starting_structure": "a calculated one from the Alexandria database"}, "ground_state": {"method": "r²SCAN", "program": "our DFT code", "energy_above_hull_meV_per_atom": 56, "magnetic_order": "antiferromagnetic"}, "run_times": {"this_property": ["Our DFT code, r²SCAN single point with Bader charges (16 atoms, 392 k-points, spin-polarised): 66 s on 16 vCPUs (AMD EPYC)."]}}